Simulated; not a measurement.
{"subject": "A step of wet etching: the Si–O bond of Si(OH)₃–OB(OH)₃⁻, attacked in water by H₃PO₄, with 3 further water molecules", "context": "The cluster is a free molecule that stands for one site of borosilicate glass, with no lattice to hold it. The etchant is met in hot phosphoric acid. Clusters and etchants are crossed systematically, so this needn't be a workable etch, and one step's rate isn't a film's etch rate.", "cluster_smiles": "O[B-](O)(O)[O:2][Si:1](O)(O)O", "etchant_smiles": "[OH:3]P(O)(O)=O", "numbered_atoms": "1 is the centre, 2 leaves it, and 3 or an atom like it attacks. Protons on N, O, S and halogens are free to move, so the names are of the starting forms.", "total_charge": -1, "method": {"search": "A learned potential (OrbMol-v2), with a correction for the solvent that we fitted to DFT, searched at random for the complexes, intermediates and saddles, with protons passing directly or by way of the other molecules. It kept only paths on which the named etchant breaks the named bond, though a water may bind the centre too, and which leave the cluster's other bonds whole. So an attack by another of the molecules, on another bond or on a capping group may be faster. Most of that search ran on a quicker network that we taught to copy the potential, which then refined the lowest. All structures are closed shells, so no path by way of radicals, or of the solid's own electrons and holes, was searched.", "structures_and_vibrations": "B3LYP-D4 in PySCF, in a C-PCM continuum of water with SMD's radii (but at least 2 Å for metals), then converged the lowest candidates, followed each saddle downhill to both its ends by relaxations in short steps, and gave the vibrations, by differences of its forces. Its basis is def2-SVP on H to F, and def2-TZVP on heavier atoms without the main groups' f functions, with diffuse functions on N, chalcogens and halogens. Every structure, vibration and energy here is from DFT or beyond. ", "energies": "Final energies are single points by PySCF, in the def2-TZVPD basis with density fitting, in SMD's continuum of water at 25 °C, with SMD18's radii for Br and I and at least 2 Å for each metal. Elements past Kr have def2's scalar-relativistic core potentials, and there is no other relativity, no spin–orbit coupling and no counterpoise correction. The second continuum is C-PCM, with 1.2 times the van der Waals radii (1.32 Å for H, and at least 2.4 Å for metals) and no surface tensions. The values in a vacuum are on the same structures. There most ions with two or more negative charges don't bind their last electrons, which only the basis holds in. CCSD(T) is a composite estimate of its basis limit in a vacuum, with ωB97M-V's solvation energy added: Hartree–Fock in quadruple zeta, MP2's correlation extrapolated from triple and quadruple zeta (both by PySCF), and Psi4's DLPNO-CCSD(T) less its local MP2 in triple zeta, with its normal cut-offs, but for a tight one on pairs and looser ones on triples. The bases are jun-cc-pV(n+d)Z for H, B to F and Al to Cl, cc-pwCVnZ for the d block, and aug-cc-pwCVnZ less its highest diffuse shell for the heavier p block, with core potentials from Cu on. The d block's outer cores and the heavier p block's d shells are correlated, and other cores are frozen. On 14 small reactions of ours, the local approximation was 0.014 eV (0.6% of their mean size) from canonical CCSD(T) on average, and at most 0.04 eV (3%), and bound every complex a little too weakly.", "charges_and_bond_orders": "Charges, Wiberg's bond orders (both in intrinsic atomic orbitals) and frontier levels are ωB97M-V's in SMD. Atoms are numbered by their lines in that point's own structure, and angles are in degrees.", "free_energies": "A free energy adds to each method's energy the zero-point and thermal terms of a rigid rotor and harmonic oscillator, with Grimme's free-rotor entropy for soft modes, at 1 mol/L. Each state is the lowest arrangement that was found for it, with no symmetry number or entropy of conformers, so values are for one bond. Changes of conformer and of hydrogen bonds, the moves of protons away from an intermediate's centre or within the reactants' and products' complexes, and a metal's uptake of water are all taken to be fast.", "barriers_and_rates": "The barrier is the largest rise in free energy along the path, from the separate reactants, their complex, or any intermediate that is reached before that rise's top. B3LYP-D4, with estimated thermal terms, judges which minima off the path are so reached. But where such a minimum seemed deep enough to raise the barrier, and its way in lay within about 30 kJ/mol of that top, ωB97M-V at 25 °C settles it for all methods. Every method's barrier is along the path that is lowest by ωB97M-V, which needn't be its own lowest. Rates are Eyring's, with no tunnelling or recrossing. The continuum is that of pure water at 25 °C at every temperature, which is a rough stand-in for a hot or concentrated bath, and its own entropy is counted in the energy. Bringing molecules together costs a gas's entropy here, so a barrier from the separate reactants probably grows too fast with temperature, by roughly 15 kJ/mol in 100 K, and these rates give no reliable activation energy."}, "known_errors": "These calculations missed their check against measurements, in every method. On 31 measured rates of molecules in water, ωB97M-V's barriers are 13 kJ/mol (17%) off on average, which is over a hundredfold in rate. It orders 49 of 53 clearly different pairs of molecules' rates rightly, but its differences are about as far off as the measured ones are large. Against 19 etch rates of Si, Ge and their compounds, each taken as one site's barrier, it's 27 kJ/mol (30%) off, and orders only 16 of 21 clear pairs rightly, so it doesn't predict selectivities. Its 22 activation energies are 30 kJ/mol (51%) too low on average. No molecule tested an oxidation, fluoride's attack on Si, or any bond of Si or Ge but Si–O, and nothing tested HfO₂, ZrO₂, a low-k film or any III–V compound but AlN. For Si–O bonds, ωB97M-V's barriers are 13 kJ/mol (19%) too high on average for four methylsiloxanes with H₃O⁺ and OH⁻, but 30 (30%) too low against six etch rates of silica. In our own tests, three new searches in place of the one, with an earlier and less thorough way of following them up, moved 102 barriers by 4 kJ/mol (6%) on average, 13 of them by over 10, and by at most 26. Converging and vibrating the structures again in a triple-zeta basis on every atom moved 21 smaller cases' barriers by 1.2 kJ/mol (1.4%) on average, and by at most 4. The forces leave out the grid's response. Adding it, on a finer grid, moved 34 structures' free energies by 0.3 kJ/mol on average (0.4% of a typical barrier), and by at most 3.", "separate_reactants": {"about": "The zero of every level is the cluster alone at 1 mol/L, and the etchant together with its waters at 1 mol/L, each in the continuum.", "cluster": {"centre": "Si6", "centre's_charge": 1.94, "centre's_neighbours": [{"atoms": "Si6–O5", "group": "O(B), which leaves", "length_ang": 1.614, "bond_order": 0.78, "charge": -0.95, "hydrogen_bonds_accepted": 0}, {"atoms": "Si6–O7", "group": "OH", "length_ang": 1.648, "bond_order": 0.73, "charge": -0.95, "hydrogen_bonds_accepted": 0, "angle_from_the_leaving_atom": 108}, {"atoms": "Si6–O8", "group": "OH", "length_ang": 1.643, "bond_order": 0.74, "charge": -0.92, "hydrogen_bonds_accepted": 0, "angle_from_the_leaving_atom": 112}, {"atoms": "Si6–O9", "group": "OH", "length_ang": 1.647, "bond_order": 0.72, "charge": -0.92, "hydrogen_bonds_accepted": 0, "angle_from_the_leaving_atom": 114}], "highest_filled_eV": -10.25, "lowest_empty_eV": 0.654}, "etchant_with_its_waters": {"molecules": "H₃PO₄ + 3 H₂O", "highest_filled_eV": -11.023, "imaginary_modes_counted_as_real_per_cm": ["14i"]}}, "mechanism": "associative: the centre takes a new group, and the bond breaks afterwards", "lowest_path_found": [{"point": "the reactants' complex", "molecules": "BSiH₇O₇ + H₂PO₄⁻ + 3 H₂O", "free_energy_at_25_C_kJ_per_mol": {"ωB97M-V": -11.2, "PBE0-D3(BJ)": -22.0, "r²SCAN-D4": -25.9, "LC-ωPBE-D3(BJ)": -10.1, "ωB97M-V in C-PCM": -21.3}, "energy_without_thermal_terms_by_ωB97M-V_kJ_per_mol": -93.5, "centre": "Si6", "centre's_charge": 1.93, "centre's_neighbours": [{"atoms": "Si6–O5", "group": "O(B), which leaves", "length_ang": 1.611, "bond_order": 0.76, "charge": -0.89, "hydrogen_bonds_accepted": 0}, {"atoms": "Si6–O7", "group": "OH", "length_ang": 1.636, "bond_order": 0.74, "charge": -0.9, "hydrogen_bonds_accepted": 1, "angle_from_the_leaving_atom": 113}, {"atoms": "Si6–O8", "group": "OH", "length_ang": 1.64, "bond_order": 0.75, "charge": -0.91, "hydrogen_bonds_accepted": 0, "angle_from_the_leaving_atom": 109}, {"atoms": "Si6–O9", "group": "OH", "length_ang": 1.644, "bond_order": 0.73, "charge": -0.92, "hydrogen_bonds_accepted": 1, "angle_from_the_leaving_atom": 111}]}, {"point": "saddle 1", "what": "Between the two ends of its descents, Si6–O10 forms.", "unstable_mode_per_cm": "145i", "that_mode_mostly_changes": ["Si6–O10"], "free_energy_at_25_C_kJ_per_mol": {"ωB97M-V": 37.8, "PBE0-D3(BJ)": 38.0, "r²SCAN-D4": 31.1, "LC-ωPBE-D3(BJ)": 43.2, "ωB97M-V in C-PCM": 21.8}, "energy_without_thermal_terms_by_ωB97M-V_kJ_per_mol": -47.8, "centre": "Si6", "centre's_charge": 1.88, "centre's_neighbours": [{"atoms": "Si6–O5", "group": "O(B), which leaves", "length_ang": 1.645, "bond_order": 0.68, "charge": -0.88, "hydrogen_bonds_accepted": 1}, {"atoms": "Si6–O7", "group": "OH", "length_ang": 1.671, "bond_order": 0.69, "charge": -0.9, "hydrogen_bonds_accepted": 1, "angle_from_the_leaving_atom": 119}, {"atoms": "Si6–O8", "group": "OH", "length_ang": 1.639, "bond_order": 0.78, "charge": -0.92, "hydrogen_bonds_accepted": 0, "angle_from_the_leaving_atom": 117}, {"atoms": "Si6–O9", "group": "OH", "length_ang": 1.708, "bond_order": 0.61, "charge": -0.9, "hydrogen_bonds_accepted": 1, "angle_from_the_leaving_atom": 96}, {"atoms": "Si6–O10", "group": "O(P)", "length_ang": 2.198, "bond_order": 0.26, "charge": -1.04, "hydrogen_bonds_accepted": 0, "angle_from_the_leaving_atom": 85}]}, {"point": "intermediate 1", "what": "an adduct", "molecules": "BSiH₉PO₁₁⁻ + 3 H₂O", "free_energy_at_25_C_kJ_per_mol": {"ωB97M-V": 35.2, "PBE0-D3(BJ)": 31.1, "r²SCAN-D4": 24.7, "LC-ωPBE-D3(BJ)": 36.2, "ωB97M-V in C-PCM": 20.4}, "energy_without_thermal_terms_by_ωB97M-V_kJ_per_mol": -53.3, "centre": "Si6", "centre's_charge": 1.86, "centre's_neighbours": [{"atoms": "Si6–O5", "group": "O(B), which leaves", "length_ang": 1.672, "bond_order": 0.66, "charge": -0.87, "hydrogen_bonds_accepted": 1}, {"atoms": "Si6–O7", "group": "OH", "length_ang": 1.686, "bond_order": 0.68, "charge": -0.89, "hydrogen_bonds_accepted": 1, "angle_from_the_leaving_atom": 116}, {"atoms": "Si6–O8", "group": "OH", "length_ang": 1.672, "bond_order": 0.72, "charge": -0.92, "hydrogen_bonds_accepted": 0, "angle_from_the_leaving_atom": 119}, {"atoms": "Si6–O9", "group": "OH", "length_ang": 1.755, "bond_order": 0.56, "charge": -0.9, "hydrogen_bonds_accepted": 1, "angle_from_the_leaving_atom": 96}, {"atoms": "Si6–O10", "group": "O(P)", "length_ang": 1.889, "bond_order": 0.44, "charge": -1.0, "hydrogen_bonds_accepted": 0, "angle_from_the_leaving_atom": 89}]}, {"point": "saddle 2", "what": "Between the two ends of its descents, H24 moves from O10 to O5.", "unstable_mode_per_cm": "539i", "that_mode_mostly_changes": ["O10–H24", "O5–H24"], "free_energy_at_25_C_kJ_per_mol": {"ωB97M-V": 47.8, "PBE0-D3(BJ)": 39.6, "r²SCAN-D4": 31.7, "LC-ωPBE-D3(BJ)": 45.3, "ωB97M-V in C-PCM": 43.1}, "energy_without_thermal_terms_by_ωB97M-V_kJ_per_mol": -34.2, "centre": "Si6", "centre's_charge": 1.87, "centre's_neighbours": [{"atoms": "Si6–O5", "group": "OH(B), which leaves", "length_ang": 1.728, "bond_order": 0.57, "charge": -0.78, "hydrogen_bonds_accepted": 0}, {"atoms": "Si6–O7", "group": "OH", "length_ang": 1.693, "bond_order": 0.66, "charge": -0.87, "hydrogen_bonds_accepted": 1, "angle_from_the_leaving_atom": 121}, {"atoms": "Si6–O8", "group": "OH", "length_ang": 1.671, "bond_order": 0.72, "charge": -0.92, "hydrogen_bonds_accepted": 0, "angle_from_the_leaving_atom": 117}, {"atoms": "Si6–O9", "group": "OH", "length_ang": 1.736, "bond_order": 0.59, "charge": -0.91, "hydrogen_bonds_accepted": 1, "angle_from_the_leaving_atom": 93}, {"atoms": "Si6–O12", "group": "O(P)", "length_ang": 1.821, "bond_order": 0.49, "charge": -1.0, "hydrogen_bonds_accepted": 0, "angle_from_the_leaving_atom": 88}], "other_changing_bonds": [{"atoms": "O5–H24", "length_ang": 1.155, "bond_order": 0.45}, {"atoms": "O10–H24", "length_ang": 1.259, "bond_order": 0.37}]}, {"point": "intermediate 2", "what": "an adduct", "molecules": "BSiH₉PO₁₁⁻ + 3 H₂O", "free_energy_at_25_C_kJ_per_mol": {"ωB97M-V": 18.1, "PBE0-D3(BJ)": 17.3, "r²SCAN-D4": 12.9, "LC-ωPBE-D3(BJ)": 19.1, "ωB97M-V in C-PCM": -5.5}, "energy_without_thermal_terms_by_ωB97M-V_kJ_per_mol": -63.4, "centre": "Si6", "centre's_charge": 1.87, "centre's_neighbours": [{"atoms": "Si6–O5", "group": "OH(B), which leaves", "length_ang": 1.915, "bond_order": 0.39, "charge": -0.73, "hydrogen_bonds_accepted": 0}, {"atoms": "Si6–O7", "group": "OH", "length_ang": 1.675, "bond_order": 0.68, "charge": -0.89, "hydrogen_bonds_accepted": 1, "angle_from_the_leaving_atom": 89}, {"atoms": "Si6–O8", "group": "OH", "length_ang": 1.662, "bond_order": 0.71, "charge": -0.9, "hydrogen_bonds_accepted": 1, "angle_from_the_leaving_atom": 88}, {"atoms": "Si6–O9", "group": "OH", "length_ang": 1.651, "bond_order": 0.75, "charge": -0.93, "hydrogen_bonds_accepted": 0, "angle_from_the_leaving_atom": 87}, {"atoms": "Si6–O13", "group": "O(P)", "length_ang": 1.771, "bond_order": 0.52, "charge": -0.99, "hydrogen_bonds_accepted": 0, "angle_from_the_leaving_atom": 179}]}, {"point": "saddle 3", "what": "Between the two ends of its descents, Si6–O5 breaks and H26 moves from O13 to O3.", "unstable_mode_per_cm": "83i", "that_mode_mostly_changes": ["O5–Si6"], "free_energy_at_25_C_kJ_per_mol": {"ωB97M-V": 28.7, "PBE0-D3(BJ)": 25.6, "r²SCAN-D4": 18.3, "LC-ωPBE-D3(BJ)": 29.5, "ωB97M-V in C-PCM": 12.3}, "energy_without_thermal_terms_by_ωB97M-V_kJ_per_mol": -50.6, "centre": "Si6", "centre's_charge": 1.89, "centre's_neighbours": [{"atoms": "Si6–O5", "group": "OH(B), which leaves", "length_ang": 2.138, "bond_order": 0.29, "charge": -0.76, "hydrogen_bonds_accepted": 0}, {"atoms": "Si6–O7", "group": "OH", "length_ang": 1.653, "bond_order": 0.74, "charge": -0.91, "hydrogen_bonds_accepted": 0, "angle_from_the_leaving_atom": 84}, {"atoms": "Si6–O8", "group": "OH", "length_ang": 1.706, "bond_order": 0.62, "charge": -0.9, "hydrogen_bonds_accepted": 1, "angle_from_the_leaving_atom": 176}, {"atoms": "Si6–O9", "group": "OH", "length_ang": 1.636, "bond_order": 0.78, "charge": -0.93, "hydrogen_bonds_accepted": 0, "angle_from_the_leaving_atom": 86}, {"atoms": "Si6–O14", "group": "O(P)", "length_ang": 1.679, "bond_order": 0.61, "charge": -0.98, "hydrogen_bonds_accepted": 0, "angle_from_the_leaving_atom": 84}], "other_changing_bonds": [{"atoms": "O3–H26", "length_ang": 1.406, "bond_order": 0.25}, {"atoms": "O13–H26", "length_ang": 1.074, "bond_order": 0.58}]}, {"point": "the products' complex", "molecules": "SiH₄PO₇⁻ + BH₅O₄ + 3 H₂O", "free_energy_at_25_C_kJ_per_mol": {"ωB97M-V": -5.8, "PBE0-D3(BJ)": -16.6, "r²SCAN-D4": -19.0, "LC-ωPBE-D3(BJ)": -5.8, "ωB97M-V in C-PCM": -20.7}, "energy_without_thermal_terms_by_ωB97M-V_kJ_per_mol": -85.0, "centre": "Si6", "centre's_charge": 1.94, "centre's_neighbours": [{"atoms": "Si6–O5", "group": "OH(B), which leaves", "length_ang": 3.631, "bond_order": 0, "charge": -0.76, "hydrogen_bonds_accepted": 1}, {"atoms": "Si6–O7", "group": "OH", "length_ang": 1.629, "bond_order": 0.76, "charge": -0.92, "hydrogen_bonds_accepted": 1}, {"atoms": "Si6–O8", "group": "OH", "length_ang": 1.631, "bond_order": 0.76, "charge": -0.91, "hydrogen_bonds_accepted": 0}, {"atoms": "Si6–O9", "group": "OH", "length_ang": 1.621, "bond_order": 0.79, "charge": -0.94, "hydrogen_bonds_accepted": 0}, {"atoms": "Si6–O14", "group": "O(P)", "length_ang": 1.654, "bond_order": 0.66, "charge": -0.99, "hydrogen_bonds_accepted": 0}]}], "barrier": {"at_25_C_kJ_per_mol": {"ωB97M-V": 58.9, "PBE0-D3(BJ)": 61.6, "r²SCAN-D4": 57.5, "LC-ωPBE-D3(BJ)": 55.5, "ωB97M-V in C-PCM": 64.4}, "range_over_the_methods_kJ_per_mol": 8.9, "that_range_as_percent_of_ωB97M-V's_barrier": 15, "by_ωB97M-V_it_runs": "from the reactants' complex to saddle 2", "its_parts_by_ωB97M-V_kJ_per_mol": {"energy_in_a_vacuum": 38.7, "the_continuum": 20.6, "zero_point_energy": -4.8, "thermal_enthalpy": -3.0, "minus_T_times_entropy": 7.5}, "the_same_rise_by_the_structures'_B3LYP-D4_kJ_per_mol": 76.0}, "rates": [{"celsius": 25, "barrier_by_ωB97M-V_kJ_per_mol": 58.9, "log10_of_the_rate_per_second_with_1_mol_per_L_of_etchant": {"ωB97M-V": 2.5, "PBE0-D3(BJ)": 2.0, "r²SCAN-D4": 2.7, "LC-ωPBE-D3(BJ)": 3.1, "ωB97M-V in C-PCM": 1.5}, "log10_of_the_dilute_rate_constant_from_the_separate_reactants_by_ωB97M-V_L_per_mol_s": 4.4}, {"celsius": 80, "barrier_by_ωB97M-V_kJ_per_mol": 61.4, "log10_of_the_rate_per_second_with_1_mol_per_L_of_etchant": {"ωB97M-V": 3.8, "PBE0-D3(BJ)": 3.6, "r²SCAN-D4": 4.2, "LC-ωPBE-D3(BJ)": 4.1, "ωB97M-V in C-PCM": 3.2}}, {"celsius": 160, "barrier_by_ωB97M-V_kJ_per_mol": 81.2, "log10_of_the_rate_per_second_with_1_mol_per_L_of_etchant": {"ωB97M-V": 3.2, "PBE0-D3(BJ)": 4.1, "r²SCAN-D4": 5.1, "LC-ωPBE-D3(BJ)": 3.5, "ωB97M-V in C-PCM": 3.7}}], "net_reaction": {"about": "That bond's reaction with the neutral reagent, between separate molecules in the continuum with no explicit water, each at 1 mol/L but for water, which is pure. Against eight measured equilibria, ωB97M-V's net reactions are 28 kJ/mol (109%) too favourable for the four in which HF replaces a borate's OH, and 6 (47%) off on average for the rest.", "smiles": "O=P(O)(O)O + O[B-](O)(O)O[Si](O)(O)O >> O=P(O)(O)O[Si](O)(O)O + O[B-](O)(O)O", "free_energy_at_25_C_kJ_per_mol": {"ωB97M-V": 18.6, "PBE0-D3(BJ)": 17.7, "r²SCAN-D4": 20.4, "LC-ωPBE-D3(BJ)": 16.2, "CCSD(T)": 16.8, "ωB97M-V in C-PCM": 25.3}, "energy_without_thermal_terms_by_ωB97M-V_kJ_per_mol": 20.8}, "other_saddles_or_held_points": {"about": "These are the structures' own B3LYP-D4 energies, with no thermal terms, above the reactants' complex. None is on the paths above.", "list": [{"between": ["intermediate 2", "an adduct"], "is_a_saddle": true, "energy_kJ_per_mol": 65.0, "changing_bonds_ang": ["O–H 1.25", "O–H 1.18"]}, {"between": ["intermediate 1", "an adduct"], "is_a_saddle": true, "energy_kJ_per_mol": 68.3, "changing_bonds_ang": ["O–H 1.19", "O–H 1.23"]}, {"between": ["an adduct", "an adduct"], "is_a_saddle": true, "energy_kJ_per_mol": 71.3, "changing_bonds_ang": ["O–H 1.18", "O–H 1.25"]}, {"between": ["the reactants' complex", "an adduct"], "is_a_saddle": true, "energy_kJ_per_mol": 78.4, "changing_bonds_ang": ["Si–O 2.20"]}, {"between": ["intermediate 2", "a side reaction's product"], "is_a_saddle": true, "energy_kJ_per_mol": 90.7, "changing_bonds_ang": ["B–O 1.63", "Si–O 2.51"]}]}, "starts_in_the_search": 10065, "series": ["Si(OH)₃ bound to a glass's dopant through O, in which what changes is the group that leaves", "Si(OH)₃–OB(OH)₃⁻ with each etchant"], "structures_ang": {"the separate cluster": ["O 0.660 1.248 1.490", "B -0.306 0.171 1.247", "O -1.545 0.783 0.691", "O -0.539 -0.553 2.501", "O 0.184 -0.794 0.209", "Si 0.475 -0.448 -1.340", "O -0.612 0.690 -1.827", "O 0.408 -1.780 -2.300", "O 2.016 0.052 -1.638", "H 1.458 0.896 1.908", "H -1.823 1.538 1.226", "H -1.114 -1.315 2.348", "H -1.157 0.959 -1.045", "H -0.431 -2.262 -2.340", "H 2.328 0.815 -1.130"], "the reactants' complex": ["O 2.345 -1.247 -0.425", "B 1.190 -1.013 0.433", "O 1.159 -1.782 1.659", "O -0.048 -1.480 -0.419", "O 1.123 0.395 0.712", "Si 0.065 1.571 1.017", "O -0.646 2.169 -0.329", "O 0.872 2.861 1.628", "O -1.134 1.035 2.007", "O 2.294 0.010 -2.739", "P 0.884 0.531 -3.275", "O -0.213 -0.356 -2.702", "O 0.973 0.662 -4.758", "O 0.715 2.010 -2.674", "O -0.270 -0.801 3.727", "O -2.474 0.725 -1.591", "O -2.434 -1.012 0.646", "H 2.490 -2.188 -0.598", "H 1.172 -2.738 1.508", "H -0.103 -1.034 -1.344", "H -1.425 1.677 -0.728", "H 1.585 2.696 2.262", "H -0.843 0.428 2.747", "H 2.292 -0.450 -1.842", "H -1.740 0.315 -2.111", "H -0.945 -1.404 0.019", "H 0.296 -1.235 3.035", "H 0.346 -0.493 4.408", "H 0.284 2.065 -1.781", "H -2.702 0.047 -0.925", "H -2.923 -1.671 1.162", "H -2.184 -0.294 1.271"], "saddle 1": ["O -1.371 -2.730 -1.407", "B -1.104 -1.327 -1.342", "O -0.464 -0.831 -2.531", "O -2.542 -0.587 -1.246", "O -0.347 -0.894 -0.180", "Si -0.722 -0.271 1.295", "O -1.189 1.329 1.413", "O -0.074 -1.011 2.607", "O -2.302 -0.915 1.362", "O 1.223 0.738 1.131", "P 2.497 0.406 0.379", "O 2.719 1.477 -0.783", "O 3.752 0.330 1.190", "O 2.258 -0.991 -0.364", "O 0.512 1.662 -2.294", "O 2.597 -0.851 3.475", "O -2.062 1.984 -1.204", "H -1.665 -3.084 -0.556", "H -0.846 -1.190 -3.344", "H -2.427 0.420 -1.338", "H -0.416 1.914 1.453", "H 0.869 -0.848 2.839", "H -2.872 -0.589 2.072", "H 1.912 1.580 -1.370", "H 2.673 -0.255 4.235", "H -2.844 -0.724 -0.307", "H 0.207 0.733 -2.482", "H 0.679 2.066 -3.159", "H 1.270 -1.133 -0.436", "H 3.114 -0.414 2.759", "H -1.862 1.968 -0.243", "H -1.174 2.038 -1.624"], "intermediate 1": ["O -0.654 -2.627 -0.588", "B -0.639 -1.194 -0.796", "O -0.431 -0.765 -2.165", "O -2.073 -0.671 -0.351", "O 0.356 -0.569 0.045", "Si 0.298 0.156 1.550", "O -0.416 1.682 1.620", "O 1.078 -0.571 2.838", "O -1.238 -0.548 2.025", "O 1.936 1.019 1.177", "P 2.768 1.323 -0.081", "O 2.064 2.494 -0.889", "O 4.180 1.693 0.183", "O 2.659 0.027 -1.001", "O -0.046 1.873 -2.325", "O -0.985 -3.359 2.033", "O -2.177 1.957 -0.572", "H -1.274 -3.082 -1.175", "H -1.034 -1.188 -2.793", "H -2.203 0.304 -0.582", "H 0.213 2.395 1.440", "H 2.025 -0.374 2.869", "H -1.155 -1.498 2.253", "H 1.247 2.240 -1.425", "H -0.837 -3.186 1.069", "H -1.994 -0.658 0.674", "H -0.165 0.883 -2.371", "H 0.008 2.188 -3.240", "H 1.780 -0.406 -0.780", "H -0.128 -3.665 2.366", "H -1.661 2.017 0.263", "H -1.500 2.110 -1.270"], "saddle 2": ["O 1.774 1.106 2.344", "B 0.939 1.449 1.235", "O 0.361 2.747 1.347", "O 1.822 1.366 -0.060", "O -0.152 0.426 1.052", "Si -1.642 0.318 0.184", "O -1.679 -0.269 -1.404", "O -3.039 0.642 1.041", "O -1.531 1.944 -0.412", "O 0.492 -1.810 1.661", "P -0.818 -2.541 1.258", "O -1.753 -1.423 0.709", "O -1.445 -3.368 2.327", "O -0.485 -3.518 0.037", "O 2.298 -1.162 -0.432", "O 0.250 -2.029 -2.069", "O 0.507 2.282 -2.120", "H 2.243 0.268 2.233", "H 1.021 3.434 1.514", "H 1.376 1.749 -0.886", "H -1.687 0.440 -2.064", "H -3.373 -0.127 1.526", "H -1.152 2.562 0.240", "H 0.226 -0.604 1.415", "H -0.482 -1.368 -1.945", "H 2.063 0.395 -0.266", "H 1.841 -1.515 0.364", "H 1.701 -1.448 -1.161", "H -0.170 -3.047 -0.784", "H 0.176 -2.365 -2.974", "H 0.665 3.221 -2.303", "H -0.347 2.246 -1.608"], "intermediate 2": ["O -1.711 3.315 -1.912", "B -0.968 2.509 -0.981", "O -1.859 2.046 0.092", "O 0.249 3.104 -0.439", "O -0.410 1.261 -1.728", "Si 0.358 -0.275 -0.880", "O -1.092 -0.537 -0.083", "O 1.467 0.737 -0.168", "O 0.551 -0.897 -2.398", "O 1.541 -2.385 2.265", "P 0.816 -2.787 0.922", "O 1.245 -4.140 0.482", "O 1.110 -1.680 -0.108", "O -0.746 -2.735 1.205", "O -1.063 1.428 2.691", "O 1.428 0.201 2.541", "O 1.337 -3.608 -2.400", "H -1.125 3.759 -2.540", "H -2.782 2.285 -0.072", "H -0.980 1.023 -2.476", "H -1.635 0.277 0.027", "H 1.233 1.696 -0.235", "H 0.845 -1.837 -2.414", "H 1.472 -1.385 2.463", "H 0.532 0.587 2.699", "H 0.061 3.628 0.352", "H -1.334 1.708 1.785", "H -1.044 2.245 3.211", "H -1.121 -1.879 0.830", "H 1.593 0.430 1.595", "H 1.312 -3.901 -1.464", "H 0.719 -4.194 -2.861"], "saddle 3": ["O 0.286 -0.264 -3.117", "B -0.195 0.787 -2.203", "O -1.568 0.390 -1.821", "O -0.245 2.120 -2.774", "O 0.728 0.777 -1.004", "Si 1.641 -0.803 0.112", "O 2.937 0.222 0.153", "O 2.310 -2.017 1.106", "O 1.319 -1.746 -1.185", "O -1.674 0.805 1.768", "P -1.105 -0.531 1.413", "O -1.352 -1.573 2.555", "O -1.699 -1.151 0.115", "O 0.448 -0.453 1.241", "O 0.101 2.755 0.836", "O 0.510 -3.357 2.609", "O -2.987 2.187 -0.251", "H 1.053 0.045 -3.620", "H -2.067 1.139 -1.422", "H 0.642 2.494 -2.870", "H 2.840 1.003 -0.412", "H 3.018 -2.540 0.704", "H 0.942 -1.292 -1.986", "H 0.532 1.532 -0.401", "H 0.874 -3.476 3.500", "H -1.642 -0.523 -0.754", "H 0.842 2.870 1.449", "H -0.522 2.153 1.302", "H 1.233 -2.917 2.082", "H -0.646 -2.315 2.611", "H -3.931 1.971 -0.264", "H -2.624 1.707 0.529"], "the products' complex": ["O -0.360 -0.778 -2.791", "B -0.174 0.631 -2.466", "O -1.063 0.947 -1.235", "O -0.633 1.571 -3.461", "O 1.241 0.779 -2.119", "Si 1.471 -2.090 0.094", "O 2.148 -0.624 -0.123", "O 2.557 -3.175 0.647", "O 0.765 -2.625 -1.264", "O -0.735 -0.178 2.650", "P -0.979 -1.288 1.672", "O -1.803 -2.408 2.467", "O -1.665 -0.959 0.376", "O 0.406 -2.019 1.357", "O -2.177 2.122 2.291", "O 1.521 1.291 1.855", "O -0.290 2.786 0.395", "H -1.269 -0.970 -3.060", "H -0.738 1.716 -0.642", "H -0.073 1.535 -4.248", "H 1.828 -0.068 -0.904", "H 3.335 -3.369 0.104", "H 0.308 -1.957 -1.855", "H 1.485 1.710 -2.020", "H 0.762 0.807 2.252", "H -1.256 0.165 -0.612", "H -2.159 2.622 3.121", "H -1.697 1.279 2.486", "H 1.872 0.651 1.199", "H -2.080 -3.162 1.918", "H -1.018 2.713 1.060", "H 0.466 2.344 0.856"]}, "run_times": ["search by a learned potential (OrbMol-v2) plus a model of solvation (32 atoms): 1,080 s on 32 vCPUs (AMD EPYC).", "convergence of saddles, with the descents to their ends, by B3LYP-D4 in C-PCM water, in PySCF, 9 runs (32 atoms): 628 to 1,487 s each on 16 vCPUs (AMD EPYC, Intel Xeon).", "relaxation of the lowest candidates by B3LYP-D4 in C-PCM water, in PySCF, 4 runs (32 atoms): 563 to 693 s each on 16 vCPUs (AMD EPYC, Intel Xeon).", "vibrations by B3LYP-D4 in C-PCM water, in PySCF, 7 runs (32 atoms): 1,100 to 1,531 s each on 32 vCPUs (AMD EPYC, Intel Xeon).", "search by a learned potential (OrbMol-v2) plus a model of solvation, 3 runs (14 to 17 atoms): 170 to 428 s each on 16 vCPUs (AMD EPYC, Intel Xeon).", "relaxation of the lowest candidates by B3LYP-D4 in C-PCM water, in PySCF, 4 runs (8 to 17 atoms): 66 to 276 s each on 4 vCPUs (AMD EPYC, Intel Xeon).", "vibrations by B3LYP-D4 in C-PCM water, in PySCF, 3 runs (14 to 17 atoms): 179 to 212 s each on 16 vCPUs (AMD EPYC).", "search by a learned potential (OrbMol-v2) plus a model of solvation, 2 runs (8 to 9 atoms): 161 to 204 s each on 4 vCPUs (AMD EPYC).", "vibrations by B3LYP-D4 in C-PCM water, in PySCF, 2 runs (8 to 9 atoms): 79 to 102 s each on 4 vCPUs (AMD EPYC).", "relaxation of the lowest candidates by B3LYP-D4 in C-PCM water, in PySCF (14 atoms): 173 s on 8 vCPUs (Intel Xeon).", "def2-TZVPD single points in PySCF, in four functionals in SMD water, and in ωB97M-V also in C-PCM and a vacuum, 7 runs (32 atoms): 1,101 to 1,446 s each on 8 vCPUs (AMD EPYC, Intel Xeon).", "def2-TZVPD single points in PySCF, in four functionals in SMD water, and in ωB97M-V also in C-PCM and a vacuum, 5 runs (8 to 17 atoms): 117 to 300 s each on 4 vCPUs (AMD EPYC)."]}